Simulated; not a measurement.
{"formula": "Ca2PdSi2", "space_group": "C2/m", "property": "optical response and colour of a metal", "method": {"name": "r²SCAN", "program": "dft", "known_error": "In our tests on 21 metals, its reflectance near 633 nm missed the measured one by 4 percentage points in the median, but by 19 to 28 in copper, TiN and AuAl₂, and in an earlier test by 38 in VN."}, "notes": ["The spectrum is that of independent particles, without local fields or spin–orbit coupling. The free electrons' damping isn't calculated, but taken as 0.1 eV. The transitions between bands are smeared by 0.1 eV, and their lifetimes, which would smooth peaks and dips, are left out.", "A reflectance is a flat surface's at normal incidence, and the colour is that of its mirror reflection in daylight. They and ε are means over polarisations. The film is free-standing and has that mean ε, and the sunlight is AM1.5G. The sphere is far smaller than the wavelength, and a value for a range is a mean over photon energy. The dip is the lowest clear local minimum from 390 to 750 nm, and its place is only rough.", "The lowest plasmon is taken as the first energy at which ε₁ rises through zero with an ε₂ under 2, or under 5 if that zero is sharp. The strongest peak of energy loss can lie far higher. Over 8 eV ε₁ often grazes zero, so the plasmon can be many eV wide, and another zero could have counted. Its energy hasn't been tested against measurement."], "structure": {"cell": {"a": 10.505, "b": 4.359, "c": 10.406, "beta": 119}, "sites": [["Ca", "4i", 0.0044, 0, 0.3224], ["Ca", "4i", 0.1918, 0, 0.1113], ["Pd", "4i", 0.2702, 0, 0.6368], ["Si", "4i", 0.3662, 0, 0.4465], ["Si", "4i", 0.4922, 0, 0.1115]], "relaxed_in": "r²SCAN", "starting_structure": "a calculated one from the Open Quantum Materials Database"}, "values": {"unscreened_plasma_energy_of_free_electrons_eV": 3.38, "least_unscreened_plasma_energy_over_polarisations_eV": 2.17, "polarisation_of_plasmon_and_onset": "in the direction in which the crystal conducts best", "lowest_plasmon_eV": 13.9, "interband_onset_eV": null, "reflectance_percent": {"450 nm": 41, "550 nm": 40, "633 nm": 40, "650 nm": 40}, "permittivity_at_633_nm": {"ε1": 4.8, "ε2": 11}, "dip_in_reflectance": {"wavelength_nm": 690, "reflectance_percent": 39}, "interband_ε2": {"0.5 eV": 40, "0.75 eV": 20, "1 eV": 13, "1.25 eV": 11, "1.5 eV": 12, "2 eV": 11, "3 eV": 11, "5 eV": 6.2}, "colour_CIELAB": {"L*": 70, "a*": -1, "b*": -2, "C*": 2}, "sunlight_absorbed_by_an_opaque_piece_percent": 53, "daylight_through_a_10_nm_film_percent": 34, "width_of_hyperbolic_range_eV": 0.0, "absorption_of_a_small_sphere_in_water_um2_per_um3": {"400 to 700 nm": 17, "700 to 1350 nm": 9.8}, "mean_interband_ε2_from_800_to_2500_nm": 17}, "ground_state": {"method": "r²SCAN", "program": "dft", "energy_above_hull_meV_per_atom": 25, "magnetic_order": "none"}, "notes_on_the_results": {"notes": ["The free electrons' plasma energy is 3.38 eV (4.0 along b, 3.7 perpendicular to the bc plane and 2.2 along c). The plasmon is given for light polarised in the direction in which the crystal conducts best. That polarisation's ε₁ first rises through zero at 1.70 eV, but with an ε₂ of 6.8 that is too damped to count as a plasmon. The lowest zero that is sharp, or has little loss, is the plasmon at 13.90 eV.", "Up to 8 eV, the mean ε₂ of the transitions between bands has a local peak of 14 at 2.4 eV. For light polarised in the direction in which the crystal conducts best, the ε₂ of the transitions between bands is already over 1 at 0.3 eV, the lowest energy that is looked at, so no onset is given. A clear window, in which it stays under 1 just above the plasmon, is looked for only where the plasmon lies under 5 eV.", "At 633 nm, by axis, ε is 1.1 + 12i nearly perpendicular to the bc plane, 2.5 + 7.3i along b and 11 + 15i at 5° from c. Depending on the polarisation, the reflectance runs from 32 to 44%, a contrast of 12 points.", "The absorption of a small sphere of it in water has no strong, clear peak between 0.5 and 5 eV, but rises to 63 μm² per μm³ by 5 eV. The sphere's plasmon needs ε₁ near −3.5 and a small ε₂.", "From 2.48 eV to 3.83 eV, ε₁ is negative for one polarisation and positive for another, and that is the widest of several such stretches. But to count as hyperbolic it has to be larger in size than ε₂ in both, and no such range is 0.05 eV wide. Within that stretch it comes nearest at 3.08 eV, where ε is −3.5 + 10i at 12° from c and 4.0 + 8.8i along b."]}, "run_times": {"this_property": ["r²SCAN single point with independent-particle optics (10 atoms, 300 k-points, 137 bands, k·p interpolation between the k-points): 45 s on 16 vCPUs (AMD EPYC)."]}}